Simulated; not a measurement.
{"material": "amorphous Al₅₁La₄₉ oxide", "family": "amorphous high-κ oxides", "design": {"base": "La", "second": "Al", "second_percent": 51, "third": null, "third_percent": 0, "fourth": null, "fourth_percent": 0, "nitrogen": 0}, "nominal_atomic_percent": {"Al": 20.4, "La": 19.6, "O": 60.0}, "method": "The learned potential PET-MAD-S 1.6 cooled 6 melts of about 100 atoms (starting temperature 3600 to 4000 K) at 80 to 88 K/ps, with its pressure corrected to DFT's, to 45% of their starting temperature, and then to 300 K in a few ps. r²SCAN+rVV10 then relaxed each glass's atoms and volume at 0 K. Springs kept the hot anions from pairing. So fast a quench leaves more disorder than a real glass has, and the composition may really crystallise or unmix. VASP then calculated the cells in r²SCAN+rVV10 at one k-point, without spin. A cell counts as relaxed if no force is over 0.15 eV/Å. A learned potential proposes how the ions follow a strain or a field, and directions in which it slides are pinned. That can leave one cell's modulus a fifth too high. The moduli are Voigt's averages, an upper bound. Neighbours are counted within 1.32 times the cation's usual distance to its three nearest anions, and their means are over the cations. The mean bond length averages each kind of bond's median. The formation energy is from the elements' crystals and molecules, whose runs had their own cutoff and k-meshes, with no correction. The electrons' responses are plain r²SCAN's. The spectrum is of independent electrons on a finer mesh, with the empty bands raised by HSE06's shift. Tauc's line is fitted where α is 30,000 to 200,000 per cm, and no gap is given where it ends well below the cells' lowest transitions. The index is at 633 nm, from ε∞ in a finite field, with that spectrum's dispersion.", "check_against_measurements": {"summary": "Against measurements on dense films and bulk glasses of oxides and oxynitrides, this method's mean error, and its root-mean-square error in a change, were: density 1% low and 5% (45 cases); Young's modulus 18% low and 21% (29 cases); index 1% high and 3% (34 cases); dielectric constant κ 3% low and 37% (76 cases); Tauc gap 13% low and 23% (31 cases, and 1 with no value). Over amorphous materials of all sorts, they were 1% high and 2% for 50 bond lengths, and 1% high and 13% for 53 coordination numbers. No formation energy or thermal conductivity was compared.", "properties": {"density": {"bar": "met", "least_change_taken_as_resolved": "12%"}, "Young's modulus": {"bar": "missed, with an error in a change of 21% (23% among films), against a bar of 11% and 64% for predicting no change", "least_change_taken_as_resolved": "26%"}, "refractive index": {"bar": "missed, with an error in a change of 4.1% among films, against a bar of 3.5% and 19% for predicting no change", "least_change_taken_as_resolved": "7%"}, "dielectric constant κ": {"bar": "missed, with an error in a change of 37% (45% among films), against a bar of 15% and 90% for predicting no change", "least_change_taken_as_resolved": "57%"}, "Tauc gap": {"bar": "missed, with an error in a change of 23%, against a bar of 9% and 39% for predicting no change", "least_change_taken_as_resolved": "26%"}, "mean bond length": {"bar": "missed, with an error in a change of 2.7% among films, against a bar of 2% and 22% for predicting no change", "least_change_taken_as_resolved": "4%"}, "mean coordination number": {"bar": "missed, with an error in a change of 13% (15% among films), against a bar of 10% and 69% for predicting no change", "least_change_taken_as_resolved": "17%"}}}, "known_limit": "In the comparison with measurements, five of nine films with much La or Zr had a calculated κ of 1.6 to 1.8 times the measured one, though two of LaLuO₃ had a third too little. So a rise in κ that comes from adding either may not be real.", "density_g_per_cm3": {"mean": 4.976, "standard_error": 0.057, "cells": 6}, "youngs_modulus_gpa": {"mean": 99.898, "standard_error": 1.554, "cells": 6}, "refractive_index": {"mean": 1.89, "standard_error": 0.016, "cells": 4}, "static_dielectric_constant": {"mean": 16.539, "standard_error": 0.948, "cells": 4}, "tauc_gap_ev": {"mean": 5.582, "standard_error": 0.09, "cells": 4}, "mean_coordination": {"mean": 5.579, "standard_error": 0.059, "cells": 6}, "mean_bond_length_angstrom": {"mean": 2.218, "standard_error": 0.005, "cells": 6}, "formation_energy_ev_per_atom": {"mean": -3.496, "standard_error": 0.004, "cells": 6}, "reuss_lower_bound_on_youngs_modulus_gpa": 95.235, "neighbours": {"Al": {"O": {"number": 4.279, "median_distance_angstrom": 1.777}}, "La": {"O": {"number": 6.924, "median_distance_angstrom": 2.5}}, "O": {"Al": {"number": 1.45, "median_distance_angstrom": 1.777}, "La": {"number": 2.269, "median_distance_angstrom": 2.5}}}, "spectrum": {"note": "Near and below the gap it includes the defect states that so fast a quench leaves.", "photon_energy_ev": [4.6, 5.1, 5.6, 6.1, 6.6, 7.1, 7.6, 8.1, 8.6], "epsilon_2": [0.0, 0.004, 0.052, 0.291, 0.968, 2.133, 2.957, 3.277, 3.541]}, "notes_on_the_results": {"remarks": ["HSE06's highest filled and lowest empty levels at Γ, which may be a defect's, lie 5.17, 5.13, 4.71, 5.19 eV apart in the cells. It puts the six levels on each side of the gap 1.21 eV further apart, on average, than r²SCAN does.", "Tauc's line is fitted to the cells' mean r²SCAN spectrum of independent electrons, raised by that much, where α is 30,000 to 200,000 cm⁻¹. α first reaches 10,000 cm⁻¹ at 5.70 eV and 100,000 cm⁻¹ at 6.50 eV.", "The cells' own indices are 1.887, 1.874, 1.934, 1.865, and those cells' mean density is 4.964 g/cm³."]}, "run_times": ["melt and quench on the learned potential PET-MAD-S 1.6 (with VASP's single points, to correct its pressure), 6 runs (100 atoms): 3,639 to 7,904 s each on 4 vCPUs (AMD EPYC, Intel Xeon).", "r²SCAN+rVV10 relaxation in VASP, 6 runs (100 atoms): 363 to 1,317 s each on 16 vCPUs (AMD EPYC, Intel Xeon).", "r²SCAN response to a field in VASP, 4 runs (100 atoms): 1,660 to 3,812 s each on 16 vCPUs (AMD EPYC).", "r²SCAN+rVV10 force constants in VASP, 4 runs (100 atoms): 551 to 1,813 s each on 16 vCPUs (AMD EPYC, Intel Xeon).", "r²SCAN+rVV10 elastic constants in VASP, 6 runs (100 atoms): 739 to 1,807 s each on 16 vCPUs (AMD EPYC).", "HSE06 levels in VASP, 4 runs (100 atoms): 163 to 374 s each on 16 vCPUs (AMD EPYC).", "r²SCAN optical spectrum in VASP, 4 runs (100 atoms): 434 to 1,576 s each on 16 vCPUs (AMD EPYC).", "r²SCAN response to a field in VASP (again, by damped steps, as the Born charges had missed their sum rule) (100 atoms): 3,593 s on 16 vCPUs (AMD EPYC)."]}